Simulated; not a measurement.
{"formula": "Bi6ZrO12", "space_group": "R-3", "property": "surface energy and work function", "of": {"face": "(0 1 -1 2)", "termination": "Bi, with 2 O at 0.12 Å beneath it as cut"}, "method": {"name": "r²SCAN on a slab", "program": "dft", "known_error": "In our r²SCAN tests on four faces of Fe and Ni, work functions were 0.25 to 1.0 eV too low, and Fe's mean surface energy matched measurement; other magnets' are untested."}, "notes": ["The slab was started in the crystal's magnetic order, and no other was tried at the face.", "The surface stress is rough: in our test on one face of a metal, it went from 0.8 to 1.9 N/m with the mesh and the thickness.", "The slab is bare and stoichiometric. A learned potential (PET-OMat) chose its cut and starting positions, from which r²SCAN relaxed it, with its middle held. A reconstruction may have been missed, and no other thickness was tried.", "The values leave out spin–orbit coupling.", "The remaining notes are on the crystal's structure and ground state.", "Without a U, r²SCAN can turn an insulating oxide or halide with moments into a metal.", "r²SCAN can give a metal moments that are too large, or that the real one lacks, and can choose the wrong order."], "caution": "Some of these results are doubtful; see the notes after them.", "structure": {"cell": {"a": 10.237, "c": 9.611}, "sites": [["Bi", "18f", 0.0451, 0.2464, 0.6649], ["Zr", "3a", 0, 0, 0], ["O", "18f", 0.0395, 0.1898, 0.8827], ["O", "18f", 0.0378, 0.2056, 0.3824]], "relaxed_in": "r²SCAN", "starting_structure": "a calculated one from the Alexandria database", "slab": {"atoms": 57, "thickness_A": 12.7, "surface_cell": {"a": 6.72, "b": 10.24, "gamma": 90.0}}}, "values": {"surface_energy_J_per_m2": null, "work_function_eV": 5.34, "tensile_surface_stress_averaged_over_directions_N_per_m": 0.4, "outer_atoms_move_out_from_slab_middle_A": {"Bi": -0.19}}, "ground_state": {"method": "r²SCAN", "program": "dft", "energy_above_hull_meV_per_atom": 91, "magnetic_order": "ferromagnetic", "kind_of_order_is_decided_in_this_method": false}, "notes_on_the_results": {"notes": ["Relaxed in a learned potential, the crystal would itself distort in this face's cell. That may have lowered the surface energy by up to 0.05 J/m², so it isn't given as a value. The slab's free planes may have distorted too, so its other values are less sure.", "Relaxing forms new Bi–O bonds of 2.10 Å in place of severed ones.", "The cut breaks 14.5 Bi–O (2.16 to 2.50 Å) bonds per nm², besides 2.9 Bi–O (2.74 Å) contacts, for the two new faces together.", "Another cut of this face, which the learned potential puts about as low or lower, wasn't calculated to the end or failed a check.", "The remaining notes are on the crystal's structure and ground state.", "The magnetic order is undecided, since the lowest states are too close to rank with confidence.", "The ground state's Fermi level lies about 0.3 eV below a gap of about 3.1 eV, with 2 holes between them for every 19 atoms.", "By the formula's charges, its Bi has a partly filled s shell, so in the real crystal those ions may split into two valences, and have no moments. In our tests the lowest forms of BaBiO₃, SrBiO₃ and BiO₂ had two Bi sites and no moments."]}, "run_times": {"this_property": ["The learned potential PET-OMat, first guess at the structure, which DFT may not use (19 atoms): 10 s on 4 vCPUs (Intel Xeon).", "The learned potential PET-OMat, screening and relaxations of candidate slabs, 6 runs: from 10 s (at most 96 atoms) to 7.3 min (at most 96 atoms, 12 faces) on 16 vCPUs, summing to 18 min.", "r²SCAN relaxation in a fixed cell, 8 runs (spin-polarised, cell with vacuum): from 5.0 min (38 atoms, 36 k-points, 10 steps) to 38 min (114 atoms, 12 k-points, 15 steps) on 16 vCPUs, summing to 1.9 h.", "r²SCAN single point, 11 runs: from 68 s (19 atoms, 810 k-points) to 20 min (114 atoms, 24 k-points, spin-polarised, cell with vacuum) on 16 vCPUs, summing to 57 min.", "r²SCAN single point with band energies, 2 runs (cell with vacuum): 2.5 min (38 atoms, 81 k-points, bands at 20 k-points) and 9.3 min (114 atoms, 24 k-points, bands at 14 k-points) on 16 vCPUs (Intel Xeon).", "Together these used 54 vCPU-hours.", "These runs were for 6 cuts of its faces together."]}}